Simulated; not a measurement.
{"formula": "Tl2TeSe4", "space_group": "C2/m", "property": "relaxed structure and formation energy", "method": {"name": "r²SCAN+rVV10", "program": "our DFT code"}, "notes": ["A learned potential took the relaxation's first steps, and DFT finished it. No distortion of lower symmetry was looked for, except any that an order of spins or orbitals brings, so the crystal may be unstable against one.", "The values with spin–orbit coupling rest on a further run, with no atom moved. All the others leave it out. In our tests on six compounds, our DFT code and VASP differed by 0.01 eV per atom on average in the coupling's effect on the formation energy.", "Without spin–orbit coupling, which lowers free atoms of Tl, Pb, Bi and Po, the cohesive energy is too high.", "The formation energy is relative to hcp Tl, trigonal Te and trigonal Se."], "caution": "Some of these results are doubtful; see the notes after them.", "values": {"formation_energy_eV_per_atom": -0.226, "energy_above_hull_meV_per_atom": 13, "cohesive_energy_eV_per_atom": 2.8, "band_gap_eV": 0.45, "gap_is_direct": false, "least_direct_gap_eV": 0.59, "density_g_per_cm3": 6.94, "volume_Å3_per_atom": 29.13, "magnetic_order": "none", "formation_energy_with_spin_orbit_eV_per_atom": -0.183, "band_gap_with_spin_orbit_eV": 0.43, "least_direct_gap_with_spin_orbit_eV": 0.55, "dimensions_of_bonding": 3, "is_polar": false, "nearest_neighbours_Å": {"Se–Se": 2.38, "Te–Se": 2.82, "Tl–Se": 3.32}, "neighbours": {"Tl": "8 Se at 3.32 to 3.49 Å and 1 Te at 3.60 Å", "Te": "4 Se at 2.82 Å and 2 Tl at 3.60 Å", "Se": "1 Se at 2.38 Å, 1 Te at 2.82 Å (Se–Se–Te 101°) and 4 Tl at 3.32 to 3.49 Å"}, "shortest_distances_of_other_pairs_Å": {"Tl–Tl": 3.81}, "lowest_mixture_of_other_formulas": [{"formula": "Tl2TeSe3", "space_group": "Pnma", "share_of_atoms": 0.857, "formation_energy_eV_per_atom": -0.279, "structure_is_by_analogy": true}, {"formula": "Se", "share_of_atoms": 0.143}], "energy_above_that_mixture_meV_per_atom": 13}, "structure": {"cell": {"a": 10.645, "b": 8.373, "c": 5.107, "beta": 116.37}, "sites": [["Tl", "4i", 0.3211, 0, 0.6681], ["Te", "2a", 0, 0, 0], ["Se", "8j", 0.0924, 0.2417, 0.7423]], "relaxed_in": "r²SCAN+rVV10", "before_relaxation": {"source": "a calculated one, made by putting other elements into a structure from the Materials Project or the Crystallography Open Database and relaxing it with the learned potential PET-OMat", "space_group": "C2/m", "cell": {"a": 10.83, "b": 8.66, "c": 5.177, "beta": 117.54}, "sites": [["Tl", "4i", 0.3171, 0, 0.667], ["Te", "2a", 0, 0, 0], ["Se", "8j", 0.0932, 0.2344, 0.7471]]}}, "notes_on_the_results": {"notes": ["The hull is built from a list of measured and predicted phases of these elements, in the same method. Most of those were relaxed by a learned potential and then loosely by DFT, which in a few left the potential's cell as it was. Where a further search of such a phase's structure and magnetic order ended lower and lowers the hull, that result counts.", "With a gap as narrow as this crystal's, r²SCAN+rVV10 can put the wrong valley lowest, as it does in Ge.", "Through its 8 Se, Tl shares faces with 2 Tl, edges with 6 Tl and 3 Te, and corners with 4 Tl and 2 Te. Through its 4 Se, Te shares edges with 6 Tl, and corners with 4 Tl.", "Learned potentials relaxed some other structures of this formula and put them higher, and DFT didn't calculate them, so one may still be lower. The nearest is in space group P-1, and is estimated to lie about 15 meV per atom higher.", "The relaxed crystal is itself among the listed phases, one built by analogy with a form of Rb₂TeSe₄.", "No moments survive from a start with parallel spins.", "The band gap is indirect, from a point near k = (0.11, 0.12, −0.28) to a point near k = (0, 0.49, 0.5). The least direct gap lies at a point near k = (0.46, 0, 0.28). Here k is in the reciprocal axes of the conventional cell.", "Spin–orbit coupling changes the gap by at most a third, and on average narrows the direct gaps by under a third of the least one, so the bands are taken not to be inverted by it.", "In r²SCAN+rVV10, a gap as narrow as this crystal's is often half the real one, or less."], "on_the_method": {"known_error": "On compounds with a large volume per atom in our tests, it missed measured formation enthalpies by 0.06 eV per atom and volumes by 1.7% on average. Its competing phases and elements may have used any of our builds. Put on one zero, their energies agreed within 0.13 meV per atom in nine of ten, but about one magnetic run in fifty ended in another state."}}, "run_times": {"relaxation_and_ground_state": ["The learned potential PET-MAD, first guess at the structure, which DFT may not use (7 atoms): 10 s on 4 vCPUs (AMD EPYC).", "Our DFT code, r²SCAN+rVV10 single point, 2 runs (7 atoms): 14 s (75 k-points) and 19 s (45 k-points, spin-polarised) on 4 vCPUs (Intel Xeon).", "Our DFT code, r²SCAN+rVV10 relaxation, 2 runs (7 atoms): 12 s (96 k-points, 9 steps) and 14 s (196 k-points, 6 steps) on 16 vCPUs (Intel Xeon).", "Our DFT code, r²SCAN+rVV10 single point with band energies, 2 runs (7 atoms, 120 k-points): 8 s (bands at 200 k-points) and 11 s (bands at 65 k-points) on 16 vCPUs.", "Our DFT code, r²SCAN+rVV10 single point with band energies (7 atoms, 120 k-points, bands at 34 k-points): 18 s on 4 vCPUs (AMD EPYC).", "Our DFT code, r²SCAN+rVV10+SOC single point with band energies, 2 runs (7 atoms, 75 k-points): 8 s (bands at 14 k-points) and 10 s (with a search for the band edges over many further k-points) on 16 vCPUs (AMD EPYC).", "Together these used 21 vCPU-minutes."]}}